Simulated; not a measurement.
{"formula": "Li4Ge3SiO10", "space_group": "P1", "property": "electric field gradients and quadrupole couplings", "method": {"name": "r²SCAN", "program": "dft", "known_error": "In our tests on 74 crystals, 83 quadrupole couplings of various elements lay typically 10% from the measured ones, and within 25% four times in five, though small ones can be far off."}, "notes": ["The gradients are for atoms at rest. Vzz is the tensor's principal value of largest size. A coupling is the size of eQVzz/h, for the isotope's tabulated quadrupole moment Q (Stone, IAEA, INDC(NDS)-0833, 2021). A site's number counts its element's sites in the structure's order.", "The remaining notes are on the crystal's structure and ground state.", "The gap in r²SCAN is typically 20 to 30% too narrow, by our tests."], "caution": "Some of these results are doubtful; see the notes after them.", "values": {"sites": {"Li1": {"Vzz_1e21_V_per_m2": 0.098, "asymmetry": 0.55, "Vzz_axis": "at 59° to its shortest bond (to O)", "isotope": "7Li", "quadrupole_coupling_size_MHz": 0.095, "highest_NQR_line_MHz": 0.05}, "Li2": {"Vzz_1e21_V_per_m2": 0.115, "asymmetry": 0.09, "Vzz_axis": "at 63° to its shortest bond (to O)", "isotope": "7Li", "quadrupole_coupling_size_MHz": 0.111, "highest_NQR_line_MHz": 0.056}, "Li3": {"Vzz_1e21_V_per_m2": 0.088, "asymmetry": 0.27, "Vzz_axis": "at 63° to its shortest bond (to O)", "isotope": "7Li", "quadrupole_coupling_size_MHz": 0.085, "highest_NQR_line_MHz": 0.043}, "Li4": {"Vzz_1e21_V_per_m2": 0.088, "asymmetry": 0.43, "Vzz_axis": "at 80° to its shortest bond (to O)", "isotope": "7Li", "quadrupole_coupling_size_MHz": 0.085, "highest_NQR_line_MHz": 0.044}, "Ge1": {"Vzz_1e21_V_per_m2": -10.5, "asymmetry": 0.29, "isotope": "73Ge", "quadrupole_coupling_size_MHz": 49.7, "highest_NQR_line_MHz": 8.22}, "Ge2": {"Vzz_1e21_V_per_m2": -10.0, "asymmetry": 0.33, "isotope": "73Ge", "quadrupole_coupling_size_MHz": 47.5, "highest_NQR_line_MHz": 7.85}, "Ge3": {"Vzz_1e21_V_per_m2": -10.0, "asymmetry": 0.34, "isotope": "73Ge", "quadrupole_coupling_size_MHz": 47.5, "highest_NQR_line_MHz": 7.84}, "Si": {"Vzz_1e21_V_per_m2": -3.75, "asymmetry": 0.29}, "O1": {"Vzz_1e21_V_per_m2": 4.4, "asymmetry": 0.15, "isotope": "17O", "quadrupole_coupling_size_MHz": 2.72, "highest_NQR_line_MHz": 0.813}, "O2": {"Vzz_1e21_V_per_m2": 9.68, "asymmetry": 0.67, "isotope": "17O", "quadrupole_coupling_size_MHz": 5.99, "highest_NQR_line_MHz": 1.68}, "O3": {"Vzz_1e21_V_per_m2": 11.0, "asymmetry": 0.22, "isotope": "17O", "quadrupole_coupling_size_MHz": 6.79, "highest_NQR_line_MHz": 2.02}, "O4": {"Vzz_1e21_V_per_m2": 10.4, "asymmetry": 0.83, "isotope": "17O", "quadrupole_coupling_size_MHz": 6.44, "highest_NQR_line_MHz": 1.75}, "O5": {"Vzz_1e21_V_per_m2": 10.4, "asymmetry": 0.02, "isotope": "17O", "quadrupole_coupling_size_MHz": 6.44, "highest_NQR_line_MHz": 1.93}, "O6": {"Vzz_1e21_V_per_m2": 9.52, "asymmetry": 0.64, "isotope": "17O", "quadrupole_coupling_size_MHz": 5.89, "highest_NQR_line_MHz": 1.66}, "O7": {"Vzz_1e21_V_per_m2": 10.3, "asymmetry": 0.07, "isotope": "17O", "quadrupole_coupling_size_MHz": 6.35, "highest_NQR_line_MHz": 1.9}, "O8": {"Vzz_1e21_V_per_m2": 12.0, "asymmetry": 0.45, "isotope": "17O", "quadrupole_coupling_size_MHz": 7.43, "highest_NQR_line_MHz": 2.15}, "O9": {"Vzz_1e21_V_per_m2": 10.4, "asymmetry": 0.82, "isotope": "17O", "quadrupole_coupling_size_MHz": 6.43, "highest_NQR_line_MHz": 1.75}, "O10": {"Vzz_1e21_V_per_m2": 10.3, "asymmetry": 0.04, "isotope": "17O", "quadrupole_coupling_size_MHz": 6.39, "highest_NQR_line_MHz": 1.92}}}, "structure": {"cell": {"a": 4.926, "b": 6.007, "c": 7.911, "alpha": 89.57, "beta": 72.11, "gamma": 89.92}, "sites": [["Li", "1a", 0, 0, 0], ["Li", "1a", 0.1092, 0.7079, 0.7738], ["Li", "1a", 0.4979, 0.703, 0.005], ["Li", "1a", 0.6097, 0.0005, 0.7787], ["Ge", "1a", 0.4052, 0.1905, 0.1867], ["Ge", "1a", 0.687, 0.5052, 0.6057], ["Ge", "1a", 0.9085, 0.5094, 0.1785], ["Si", "1a", 0.1875, 0.1961, 0.6072], ["O", "1a", 0.015, 0.0199, 0.7496], ["O", "1a", 0.0257, 0.4429, 0.6316], ["O", "1a", 0.2304, 0.1101, 0.4058], ["O", "1a", 0.2738, 0.4606, 0.1562], ["O", "1a", 0.3721, 0.0074, 0.032], ["O", "1a", 0.5027, 0.245, 0.6341], ["O", "1a", 0.5086, 0.6931, 0.7585], ["O", "1a", 0.7285, 0.6058, 0.3916], ["O", "1a", 0.7736, 0.2384, 0.1572], ["O", "1a", 0.8772, 0.6923, 0.0213]], "relaxed_in": "r²SCAN", "starting_structure": "a calculated one from the Alexandria database"}, "ground_state": {"method": "r²SCAN", "program": "dft", "energy_above_hull_meV_per_atom": 17, "magnetic_order": "none"}, "notes_on_the_results": {"notes": ["Where the asymmetry is near 1, Vzz's sign and axis say little."]}, "run_times": {"this_property": ["r²SCAN single point with electric field gradients (18 atoms, 168 k-points): 19 s on 16 vCPUs (Intel Xeon)."]}}